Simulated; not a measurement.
{"fragment": "SiF3", "formula": "SiF3", "covered_by": "F*, 12 in the cell, or 9.6 a nm²", "face": "tetragonal WSi₂(112)", "about": "Part of a network of reactions for the thermal atomic layer deposition of WSi2 on itself. The slab was cut from the crystal at rev-vdW-DF2's lattice (a = 3.226, c = 7.858 Å), and is 8.4 Å thick, with its lowest 57% of atoms held and Si outermost. In rev-vdW-DF2 it had the lowest surface energy of 19 endings of 9 low-index faces that aren't polar, each in its smallest cell, at chemical potentials midway between those of the film's equilibria with its two neighbouring solids. In rev-vdW-DF2's tests of this slab with Cl, CO and an adatom, a finer k-mesh than the energies' moved an energy of adsorption by up to 0.005 eV (0.3%), a wider cell (where the site was the same) by 0.04 eV (2.4%), and more held layers by 0.09 eV (5.5%), where the percentages are of those energies' mean size. Its outer atoms shift off their symmetric places, in patterns that lie within 0.02 eV a cell of one another. The film is taken to be this form of the crystal, though it may grow in another, or be amorphous.", "method": "Plane-wave PAW DFT in our DFT code. rev-vdW-DF2 made the structures and vibrations, from starts that learned potentials proposed, and r²SCAN+rVV10, optB88-vdW and RPBE are single points on those structures. optB88-vdW is close kin to rev-vdW-DF2, so their agreement shows little. RPBE has no dispersion, so it binds large fragments too weakly, to the slab and to each other. A star marks what is adsorbed. Energies are electronic, with no zero-point energy unless they say so. PET-MAD ran with D3 dispersion. The slab is W24Si60, with its lowest 48 atoms held, in a cell of 1.24 nm² by 25 Å, with a dipole correction. Its k-mesh is 2×2 shifted for structures and 3×3 for energies, which are extrapolated from a Gaussian smearing of 0.2 eV. Each energy had a search for lower electronic states. rev-vdW-DF2's also tested for a magnet, and the other methods have spin only where it found one. In a bond or a structure the slab's atoms are marked (s) and the layer's (l), and z is from the slab's highest atom under the layer alone. Atoms count as bonded within 1.22 times the sum of their covalent radii plus 0.1 Å, and hollows of different stacking aren't told apart. Wavenumbers are with the slab held still, so by the reduced mass the stretch of a bond to one of its atoms is too low, by up to about half where that atom is much the lighter. The layer is held still too, so the stretch of a heavy atom's bond to one of its light atoms can be several times too low. The layer's copies are spectators, and whatever the equation names is added to them. Every structure has that same count, which stay whole on the slab but are arranged anew, and its energy is taken against the layer alone, as its own search arranged it, which needn't be the lowest way. What is added can squeeze the spectators into the rest of a small cell, which can cost more than on a wide face at this coverage. Only a metal atom that is added, bare or in a complex, may bond to spectators, and not if one of its ligands is their like. Any other bond to one counts as another species, and so as another step. Whether such a layer would form, or last at a process's temperature, isn't tested here.", "the_layer_alone_in_rev-vdW-DF2": {"copies_by_their_bonds": {"F to 1 Si": 9, "F to 1 Si and 1 W": 3}, "it_rebuilds_the_face": "It moves atoms of the slab by up to about 1.4 Å."}, "known_errors": ["Against 9 binding energies of H, O and small molecules on Ru, Rh and Ir, derived from measurements, the mean absolute error was 0.33 eV (29% of the mean size) in rev-vdW-DF2, 0.49 (43%) in r²SCAN+rVV10, 0.33 (29%) in optB88-vdW and 0.29 (25%) in RPBE. In rev-vdW-DF2, all of them were too strong. RPBE's error is mostly that of NH₃ and two alkanes, which it binds too weakly or not at all. In rev-vdW-DF2, 7 differences between them of over 0.2 eV (0.61 on average) were 25% off, and 100% had the right sign. So rev-vdW-DF2 missed our pass mark (0.2 eV and 25%, with differences under 50% off and 85% right in sign). Trends between faces are barely tested. No measured case had a halogen, a precursor or a large ligand, or was on Mo or a compound.", "That check is of clean faces. Among spectators only two values were checked, water's binding among O on Ru and CO's barrier to burning among O on Rh (with 0.44 of a layer, against the measured 0.5), and the mean absolute error was 0.18 eV (20% of the mean size) in rev-vdW-DF2, 0.33 (37%) in r²SCAN+rVV10, 0.18 (21%) in optB88-vdW and 0.27 (30%) in RPBE. These are too few for a pass.", "A lower arrangement may exist. A fragment that is no step's reactant has seldom had such a start.", "Of 161 random states and tops on covered faces, a search twice as long from another seed found one lower by over 0.1 eV for 29 (18%), by 1.12 eV at most, and only a higher one for 25. It found one for 1 of the 2 that had none.", "In 14 random cases with no spin in the narrower cells, VASP's r²SCAN+rVV10 gave the saddles' heights over their two ends within 0.008 eV of this program's on average (1.0% of their mean size), and 0.04 eV at worst."], "search": "The learned potential PET-MAD relaxed 124 starts, and then 64 changes to the lowest. Some were set aside, as a spectator rose out of contact with the slab (14 starts); one of the slab's atoms left its site (11 starts); it broke up (10 starts); it bonded to a spectator (3 starts). Another learned potential relaxed the lowest again. DFT relaxed 4 of the proposed structures.", "reaction": "3 HF(g) + SiH4(g) → SiF3* + 3.5 H2(g)", "its_energy_eV": {"covered": {"rev-vdW-DF2": -3.57, "r²SCAN+rVV10": -3.95, "optB88-vdW": -3.84, "RPBE": -2.63, "range": "1.32 eV, 38% of their mean size (0.38 eV without RPBE)", "signs": "agree"}, "clean": {"rev-vdW-DF2": -4.65, "r²SCAN+rVV10": -4.99, "optB88-vdW": -4.85, "RPBE": -3.98}}, "rise_from_the_clean_face_eV": {"rev-vdW-DF2": 1.08, "r²SCAN+rVV10": 1.04, "optB88-vdW": 1.02, "RPBE": 1.35, "range": "0.33 eV, 29% of their mean size (0.06 eV without RPBE)", "signs": "agree"}, "in_rev-vdW-DF2": {"bonded": "Si to 1 Si", "bonded_on_the_clean_face": "Si to 1 Si", "bonds_to_the_slab_Å": {"Si2–Si(s)": [2.36]}, "own_bonds_Å": {"F1–Si2": 1.59, "Si2–F3": 1.59, "Si2–F4": 1.59}, "bader_charge_e": -0.03, "bader_charges_e": {"F1": -0.83, "Si2": 2.48, "F3": -0.83, "F4": -0.84}, "work_function_eV": {"the_layer_alone": 6.41, "with_it": 6.61}, "wavenumbers_cm-1": "39 41 80 137 152 157 291 304 433 796 922 935", "to_the_nearest_spectators_Å": ["F1–F(l) 3.17", "Si2–F(l) 3.17", "Si2–F(l) 3.29"], "structure_Å": "F1 0.00 0.00 2.13; Si2 -1.43 0.39 1.56; F3 -1.78 1.83 2.13; F4 -2.48 -0.67 2.08; Si(s) -1.32 0.41 -0.80; F(l) 2.46 1.60 0.95; F(l) -4.34 1.55 1.06; F(l) 0.28 -1.89 -0.07"}, "doubts": ["Some of these results are doubtful; see the notes after them."], "notes_on_the_results": {"doubts": ["SiF3*, with the layer, moves an atom of the slab by about 1.5 Å, so it doesn't simply lie on the face as that was cut.", "In rev-vdW-DF2 1 of 4 starts of SiF3* didn't stay as they were. The lowest of those moved an atom of the surface by 2.2 Å, 0.00 eV below the given state."]}, "run_times": ["a search for a fragment's layers with the learned potential PET-MAD (113 atoms): 4,293 s on 16 vCPUs (AMD EPYC).", "anneals by molecular dynamics, and relaxations with a learned potential, and not DFT (96 atoms): 97 s on one shared H100.", "relaxations with a learned potential, and not DFT, 2 runs (96 to 100 atoms): 1 to 3 s each on one shared H100.", "rev-vdW-DF2 relaxation of a slab in our DFT code, 9 runs (96 to 100 atoms): 52 to 135 s each on 16 vCPUs (AMD EPYC, Intel Xeon).", "rev-vdW-DF2 single point on a slab in our DFT code, with a search for lower electronic states, 3 runs (96 to 100 atoms): 30 to 474 s each on 16 vCPUs (AMD EPYC, Intel Xeon).", "a search for a fragment's poses with the learned potential PET-MAD (88 atoms): 540 s on 16 vCPUs (AMD EPYC).", "a search for a fragment's poses among spectators with the learned potential PET-MAD (100 atoms): 847 s on 16 vCPUs (Intel Xeon).", "r²SCAN+rVV10 single point on a slab in our DFT code, with a search for lower electronic states, 2 runs (96 to 100 atoms): 131 to 146 s each on 16 vCPUs (AMD EPYC).", "optB88-vdW single point on a slab in our DFT code, with a search for lower electronic states, 2 runs (96 to 100 atoms): 47 to 81 s each on 16 vCPUs (AMD EPYC, Intel Xeon).", "RPBE single point on a slab in our DFT code, with a search for lower electronic states, 2 runs (96 to 100 atoms): 37 to 71 s each on 16 vCPUs (AMD EPYC, Intel Xeon).", "rev-vdW-DF2 force constants of an adsorbate by finite differences in our DFT code (100 atoms): 612 s on 16 vCPUs (Intel Xeon)."]}